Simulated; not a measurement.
{"formula": "PbMoO4", "space_group": "I4_1/a", "property": "the elastic constants, and the bulk, shear and Young's moduli", "method": {"name": "small strains, starting from the crystal as relaxed in r²SCAN+rVV10", "program": "our DFT code", "run_in": "r²SCAN+rVV10", "as_run": ["Our DFT code strained the relaxed crystal, in r²SCAN+rVV10."], "in_general": "The cell is strained slightly along each independent direction, its atoms are relaxed, and the elastic constants are read from the stresses, in the ground state's own method and magnetic order. The moduli are Hill's means for a dense polycrystal at 0 K. They say how a perfect crystal gives at first, and nothing of when it yields or breaks. Our DFT code, VASP or ABINIT gives the forces and stresses, and our own scripts fit the constants to them. Outside our DFT code they also relax the atoms, and they correct VASP's stress for its cutoff."}, "notes": ["Our DFT code strained the relaxed crystal, in r²SCAN+rVV10."], "values": {"bulk_modulus_in_GPa": 80, "shear_modulus_in_GPa": 28, "Young's_modulus_in_GPa": 75}, "structure": {"origin_choice": 2, "cell": {"a": 5.428, "c": 11.965}, "sites": [["Pb", "4a", 0, 0.25, 0.125], ["Mo", "4b", 0, 0.25, 0.625], ["O", "16f", 0.1411, 0.0167, 0.707]], "relaxed_in": "r²SCAN+rVV10", "starting_structure": "a measured one from the Crystallography Open Database"}, "notes_on_the_results": {"notes": ["Elastic constants in GPa (atoms relaxed under strains of about 1%, x along a and y in the plane of a and b): C₁₁ = 120, C₁₂ = 76.6, C₁₃ = 57.9, C₃₃ = 104, C₄₄ = 28.5, C₆₆ = 43.9, C₁₆ = −14.9.", "A polycrystal, by Hill's mean: bulk modulus 80.2 GPa, shear modulus 27.9 GPa, Young's modulus 74.9 GPa, Poisson's ratio 0.34."]}, "run_times": {"this_calculation": ["Our DFT code, r²SCAN+rVV10 relaxation in a fixed cell for the elastic constants, 5 runs (12 atoms, 128 k-points): from 6 s (1 step) to 97 s (7 steps) on 16 vCPUs (Intel Xeon), summing to 4.6 min."]}}